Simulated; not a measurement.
{"step": "HN(CH3)2* → N(CH3)2* + H*", "face": "ε-TaN(10-11)", "about": "Part of a network of reactions for the thermal atomic layer deposition of TaN on itself. The slab was cut from the crystal at rev-vdW-DF2's lattice (a = 5.210, c = 2.913 Å), and is 9.2 Å thick, with its lowest 58% of atoms held and N outermost. In rev-vdW-DF2 it had the lowest surface energy of 12 endings with the film's own formula, of 4 low-index faces that aren't polar, each in its smallest cell. In rev-vdW-DF2's tests of this slab with Cl, CO and an adatom, a finer k-mesh than the energies' moved an energy of adsorption by up to 0.02 eV (0.7%), a wider cell (where the site was the same) by 0.006 eV (0.3%), and more held layers by 0.03 eV (1.1%), where the percentages are of those energies' mean size. Vibrations are taken on a rigid slab, so by the reduced mass the stretch of a bond to one of its N, other than H's, can be a quarter or more too low. The film is taken to be this form of the crystal, though it may grow in another, or be amorphous.", "method": "Plane-wave PAW DFT in our DFT code. rev-vdW-DF2 made the structures and vibrations, from starts that learned potentials proposed, and r²SCAN+rVV10, optB88-vdW and RPBE are single points on those structures. optB88-vdW is close kin to rev-vdW-DF2, so their agreement shows little, and RPBE has no dispersion, so it binds large fragments too weakly. A star marks what is adsorbed. Each fragment is alone in its cell on a clean face, where a film that grows is crowded and rough. Energies are electronic, with no zero-point energy unless they say so. The slab is Ta48N48, with its lowest 56 atoms held, in a cell of 1.12 nm² by 25 Å, with a dipole correction. Its k-mesh is 2×2 shifted for structures and 3×3 shifted for energies, which are extrapolated from a Gaussian smearing of 0.2 eV. Each energy had a search for lower electronic states. rev-vdW-DF2's also tested for a magnet, and the other methods have spin only where it found one. Wavenumbers are with the slab held still, so by the reduced mass the stretch of a bond to one of its atoms is too low, by up to about half where that atom is much the lighter. Reactants and products are each at their lowest found, and apart, from runs that aren't among those timed here. Free molecules and solids were relaxed in rev-vdW-DF2 too, in cells and meshes of their own, and each method has one cutoff for them and the slab. Atoms count as bonded within 1.22 times the sum of their covalent radii plus 0.1 Å, and hollows of different stacking aren't told apart.", "search": "The learned potential PET-MAD began 18 scans and 40 guesses with the bonds half made, and refined the lowest, which it also tried at 24 other places. Another learned potential climbed from 32 copies of the lowest tops. DFT tried 3 of the lowest paths, and a lower one may exist. Moves between sites and conformers are taken to be faster than the step. One calculator jumped between all these structures, which is the likely cause of any warning on its trajectory's energy.", "known_errors": ["Against 15 barriers of small molecules on Ru, Rh, Ir and NiAl, derived from measurements (three are those of functionals that match molecular beams, one of them RPBE), the mean absolute error was 0.41 eV (46% of the mean size) in rev-vdW-DF2, 0.50 (55%) in r²SCAN+rVV10, 0.35 (39%) in optB88-vdW and 0.16 (18%) in RPBE. On average rev-vdW-DF2 put the 7 from the gas 0.56 eV (77%) too low, the 5 splittings on the surface 0.29 eV (31%) too low and the 3 recombinations 0.28 eV (22%) too high. In rev-vdW-DF2, 29 differences between them of over 0.2 eV (0.87 on average) were 58% off, and 86% had the right sign. So rev-vdW-DF2 missed our pass mark (0.2 eV and 25%, with differences under 50% off and 85% right in sign). RPBE met it. Trends between faces are barely tested. No measured case had a halogen, a precursor or a large ligand, or was on Mo or a silicide.", "A random 162 steps were searched again on PET-MAD alone, about three times as hard and from another seed. In rev-vdW-DF2 its top was over 0.1 eV lower (about 14% of a typical barrier) in 24, and that much higher in 11. Only 10 of the lower ones were converged saddles that lead to the products, and those were at most 0.5 eV lower.", "As a test of the program alone, VASP made r²SCAN+rVV10 single points on the same structures for 1099 steps of smaller fragments without spin. Its barriers differed from our DFT code's by a mean 0.004 eV (0.6% of their mean size), and by at most 0.03."], "outcome": "The top is a saddle that was converged on DFT's forces, with a negative curvature along its mode. DFT relaxations from its two sides gave the structures before and after it. Those could stop at 0.05 eV/Å, so either may be a shelf and no true minimum.", "top_above_the_reactants_eV": {"rev-vdW-DF2": 0.82, "r²SCAN+rVV10": 0.87, "optB88-vdW": 0.86, "RPBE": 0.88, "range": "0.06 eV, 7% of their mean size (0.05 eV without RPBE)"}, "top_above_the_free_molecule_eV": {"rev-vdW-DF2": -1.1, "r²SCAN+rVV10": -1.22, "optB88-vdW": -1.14, "RPBE": -0.24, "range": "0.98 eV, 106% of their mean size (0.12 eV without RPBE)", "signs": "agree"}, "reaction_energy_eV": {"rev-vdW-DF2": -0.88, "r²SCAN+rVV10": -0.93, "optB88-vdW": -0.91, "RPBE": -0.75, "range": "0.18 eV, 21% of their mean size (0.05 eV without RPBE)", "signs": "agree"}, "rates": {"about": "By transition-state theory, at kT/h over the highest in free energy of the top and the two sides, with no tunnelling, diffusion or count of equivalent paths. Where two fragments meet, a constant is per site, and is to be multiplied by both coverages. The adsorbate's atoms vibrate harmonically on a rigid slab, with imaginary modes and those under 50 cm⁻¹ raised to that, which understates the entropy of what is loosely bound.", "°C": [200, 300, 400], "forward": {"rev-vdW-DF2_zero_point_change_to_the_top_eV": -0.21, "rev-vdW-DF2_prefactor_over_the_top_at_300_°C_per_s": "5.8e+12", "log10_rate_constant_per_s": {"rev-vdW-DF2": [6.1, 7.3, 8.2], "r²SCAN+rVV10": [5.6, 6.9, 7.8], "optB88-vdW": [5.7, 7.0, 7.9], "RPBE": [5.5, 6.8, 7.7], "range": [0.6, 0.5, 0.5], "range_without_RPBE": [0.5, 0.4, 0.4]}}, "backward": {"rev-vdW-DF2_zero_point_change_to_the_top_eV": -0.04, "rev-vdW-DF2_prefactor_over_the_top_at_300_°C_per_s": "1.5e+13", "log10_rate_constant_per_s": {"rev-vdW-DF2": [-4.5, -1.4, 0.8], "r²SCAN+rVV10": [-5.6, -2.3, 0.0], "optB88-vdW": [-5.3, -2.0, 0.3], "RPBE": [-3.9, -0.9, 1.3], "range": [1.7, 1.4, 1.3], "range_without_RPBE": [1.1, 0.9, 0.8]}}, "from_the_gas": {"about": "Of an ideal gas that is trapped at every collision, and then either leaves or takes this step, on 15 sites a nm².", "collisions_per_site_and_s_at_10_Pa": [12000.0, 11000.0, 10000.0], "log10_chance_per_collision": {"rev-vdW-DF2": [0.0, 0.0, 0.0], "r²SCAN+rVV10": [0.0, 0.0, 0.0], "optB88-vdW": [0.0, 0.0, 0.0], "RPBE": [-0.6, -1.1, -1.4], "range": [0.6, 1.1, 1.4], "range_without_RPBE": [0.0, 0.0, 0.0]}}}, "in_rev-vdW-DF2": {"apart": {"HN(CH3)2*": "N to 1 Ta", "N(CH3)2*": "N to 1 Ta", "H*": "H to 2 Ta"}, "along_the_path": {"before": {"eV_against_the_top_on_the_structures_mesh": -0.75, "parting_N5–H6_Å": 1.03, "bonded": "N to 1 Ta"}, "top": {"eV_against_the_top_on_the_structures_mesh": 0.0, "parting_N5–H6_Å": 1.4, "bonded": "N to 1 Ta; H to 1 Ta"}, "after": {"eV_against_the_top_on_the_structures_mesh": -1.49, "parting_N5–H6_Å": 2.39, "bonded": "N to 1 Ta; H to 2 Ta"}}, "at_the_top": {"bonds_to_the_slab_Å": {"N5–Ta(s)": [2.16], "H6–Ta(s)": [1.96]}, "own_bonds_Å": {"C1–N5": 1.46, "N5–C7": 1.46}, "bader_charge_e": -0.38, "bader_charges_e": {"C1": 0.32, "N5": -1.06, "C7": 0.32}, "work_function_eV": {"clean": 4.28, "with_it": 3.74}, "d_band_centre_of_the_bonded_atoms_when_clean_eV": 0.78, "largest_move_of_a_slab_atom_Å": 0.11, "wavenumbers_cm-1": "1296i 66 73 104 153 213 248 289 339 512 909 991 1039 1091 1107 1159 1205 1375 1394 1404 1428 1436 1450 1553 2788 2897 2929 2945 2984 3051", "structure_Å": "C1 0.00 0.00 2.69; H2 0.37 -0.72 3.44; H3 -0.66 0.72 3.20; H4 0.84 0.54 2.25; N5 -0.75 -0.69 1.63; H6 0.05 -1.54 0.86; C7 -1.78 -1.55 2.18; H8 -1.91 -2.44 1.52; H9 -1.51 -1.92 3.18; H10 -2.76 -1.05 2.21; Ta(s) -0.54 -0.21 -0.46"}}, "notes": ["No barrier was sought between the gas and its adsorbed state."], "run_times": ["a search for a fragment's poses with the learned potential PET-MAD (106 atoms): 448 s on 16 vCPUs (AMD EPYC).", "a search for a step's saddles with the learned potential PET-MAD (106 atoms): 1,366 s on 16 vCPUs (Intel Xeon).", "rev-vdW-DF2 search for a saddle and its ends in our DFT code, with the learned potential PET-MAD choosing the steps (106 atoms): 2,305 s on 16 vCPUs (Intel Xeon).", "rev-vdW-DF2 relaxation of a slab in our DFT code (96 atoms): 72 s on 16 vCPUs (AMD EPYC).", "rev-vdW-DF2 single point on a slab in our DFT code, with a search for lower electronic states, 3 runs (96 to 106 atoms): 51 to 2,179 s each on 16 vCPUs (Intel Xeon).", "r²SCAN+rVV10 single point on a slab in our DFT code, with a search for lower electronic states, 2 runs (96 to 106 atoms): 413 to 514 s each on 16 vCPUs (AMD EPYC, Intel Xeon).", "optB88-vdW single point on a slab in our DFT code, with a search for lower electronic states, 2 runs (96 to 106 atoms): 78 to 364 s each on 16 vCPUs (AMD EPYC, Intel Xeon).", "RPBE single point on a slab in our DFT code, with a search for lower electronic states, 2 runs (96 to 106 atoms): 93 to 153 s each on 16 vCPUs (AMD EPYC, Intel Xeon).", "searches for saddles and their ends with a learned potential, and not DFT (106 atoms): 30 s on one shared H100.", "rev-vdW-DF2 force constants of an adsorbate by finite differences in our DFT code, 2 runs (106 atoms): 677 to 831 s each on 16 vCPUs (AMD EPYC)."]}